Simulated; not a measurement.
{"material": "amorphous Al₀.₅Ge₀.₅O₁.₂₇N₀.₃₂ on GaN", "family": "amorphous insulators on GaN and silicon carbide", "design": {"channel": "GaN", "host": "Al", "guest": "Ge", "share": 0.5, "nitrogen": 0.2}, "what": "one periodic stack of amorphous Al₀.₅Ge₀.₅O₁.₂₇N₀.₃₂ and GaN(0001), with two interfaces", "formula": "Al25Ga120Ge25H18N137O71", "method": "Quenched from the melt with the learned potential PET-MAD, and partly relaxed in r²SCAN with the channel's inner planes held. The barriers use this stack's line-up, HSE06 edges for the channel, and dielectric-dependent PBE0 edges for the vibrating glass. The channel is two mirrored halves, whose backs are capped with hydrogen and face each other across a gap.", "check_against_measurements": {"summary": "Barriers for holes were compared with 18 photoemission values from three groups, mostly of simple oxides on GaN. A change of insulator within one group's values was 0.63 eV off, against 1.03 eV for predicting no change, but among the metal oxides alone it was hardly better than predicting no change. Barriers for electrons failed the same check (1.6 eV off, no better than no change), and oxynitrides, the interface's own dipole and the other properties are unchecked.", "properties": {"barrier for holes": {"bar": "missed, with an error in a change of 0.63 eV, where 0.5 was allowed and predicting no change gives 1.03", "least_change_taken_as_resolved": "0.65 eV"}}, "failed": {"barrier for electrons": "an error in a change of 1.63 eV, against a bar of 0.50 and 1.60 for predicting no change"}}, "known_limit": "Against 12 measured cases on GaN and SiC, ten of this method's conduction edges were within about 0.8 eV, as often high as low. MgO's was about 3 eV too low, and that of an oxide of Al and Ti 1.5 eV too high. So a change in the barrier for electrons between insulators was no better than predicting none.", "caveats": ["By our own rule, a cell is partly crystallised if its cations' strongest Bragg peak is over half a perfect crystal's. Glassy ones have 0.15 to 0.4 of it, and some lie between.", "The hybrid's gaps of these glasses can miss those of real films by about 2 eV either way. Silica's is 9.9 eV against a measured 8.9 (Afanas'ev and Stesmans, 2000), and MgO's barriers on GaN are 2.3 eV for holes and 0.1 for electrons, against a measured 1.2 and 2.8 (Supardan and colleagues, 2019)."], "against_photoemission": "This very pair wasn't compared. In the check's Al₂O₃ on GaN, the insulator's conduction edge over the channel's valence edge is 0.13 eV above the median of 3 series of measurements (whose values span 0.8 eV), and the barrier for holes is within 0.1 eV of the median of 2 series of measurements (whose values span 0.8 eV). In the check's Al₀.₆₄Ti₀.₃₆O₁.₆₈ on GaN, the insulator's conduction edge over the channel's valence edge is 1.55 eV above one group's measured value, and the barrier for holes is 0.66 eV above one group's measured value. Nitrogen moves the valence edge, and this design may miss by another amount.", "quench_ps": 13.8, "partly_crystallised": false, "strongest_bragg_peak_of_the_cations": 0.253, "barriers_ev": {"electrons": 2.254, "holes": 0.09}, "r2scan_gap_at_one_k_point_ev": 0.868, "largest_force_left_ev_angstrom": 0.075, "structure_from_learned_potential": {"lattice_angstrom": [[9.567, 5.524, 0.0], [-9.567, 5.524, 0.0], [0.0, 0.0, 48.591]], "sites_fractional": [["Ga", 0.0023, 0.5028, 0.5774], ["Ga", 0.1676, 0.8307, 0.5804], ["Ga", 0.012, 0.0081, 0.5769], ["Ga", 0.1638, 0.3332, 0.5763], ["Ga", 0.3339, 0.6706, 0.5776], ["Ga", 0.3421, 0.1771, 0.58], ["Ga", 0.5054, 0.5026, 0.5729], ["Ga", 0.6685, 0.8305, 0.5766], ["Ga", 0.5087, 0.0059, 0.5776], ["Ga", 0.6672, 0.332, 0.5772], ["Ga", 0.8368, 0.6733, 0.5771], ["Ga", 0.8382, 0.1723, 0.5733], ["N", 0.1687, 0.6697, 0.5642], ["N", 0.3361, 0.0026, 0.5678], ["N", 0.175, 0.1727, 0.5637], ["N", 0.334, 0.5028, 0.5653], ["N", 0.5031, 0.8358, 0.5646], ["N", 0.5034, 0.3337, 0.5626], ["N", 0.6732, 0.6716, 0.5621], ["N", 0.8383, 0.0006, 0.5656], ["N", 0.6685, 0.1679, 0.5624], ["N", 0.8349, 0.5037, 0.5656], ["N", 0.0063, 0.8377, 0.5647], ["N", 0.0045, 0.34, 0.5622], ["Ga", 0.1668, 0.6676, 0.5242], ["Ga", 0.3331, 0.0003, 0.5254], ["Ga", 0.1684, 0.1675, 0.5239], ["Ga", 0.3326, 0.5005, 0.524], ["Ga", 0.5003, 0.8339, 0.5241], ["Ga", 0.4999, 0.3318, 0.5233], ["Ga", 0.6683, 0.6678, 0.5228], ["Ga", 0.8341, 0.9994, 0.524], ["Ga", 0.666, 0.1669, 0.5231], ["Ga", 0.8333, 0.5003, 0.5245], ["Ga", 0.0012, 0.8337, 0.5243], ["Ga", 0.0013, 0.3351, 0.5229], ["N", 0.0, 0.5, 0.5108], ["N", 0.1667, 0.8333, 0.5108], ["N", 0.0, 0.0, 0.5108], ["N", 0.1667, 0.3333, 0.5108], ["N", 0.3333, 0.6667, 0.5108], ["N", 0.3333, 0.1667, 0.5108], ["N", 0.5, 0.5, 0.5108], ["N", 0.6667, 0.8333, 0.5108], ["N", 0.5, 0.0, 0.5108], ["N", 0.6667, 0.3333, 0.5108], ["N", 0.8333, 0.6667, 0.5108], ["N", 0.8333, 0.1667, 0.5108], ["Ga", 0.0, 0.5, 0.4705], ["Ga", 0.1667, 0.8333, 0.4705], ["Ga", 0.0, 0.0, 0.4705], ["Ga", 0.1667, 0.3333, 0.4705], ["Ga", 0.3333, 0.6667, 0.4705], ["Ga", 0.3333, 0.1667, 0.4705], ["Ga", 0.5, 0.5, 0.4705], ["Ga", 0.6667, 0.8333, 0.4705], ["Ga", 0.5, 0.0, 0.4705], ["Ga", 0.6667, 0.3333, 0.4705], ["Ga", 0.8333, 0.6667, 0.4705], ["Ga", 0.8333, 0.1667, 0.4705], ["N", 0.1667, 0.6667, 0.4574], ["N", 0.3333, 1.0, 0.4574], ["N", 0.1667, 0.1667, 0.4574], ["N", 0.3333, 0.5, 0.4574], ["N", 0.5, 0.8333, 0.4574], ["N", 0.5, 0.3333, 0.4574], ["N", 0.6667, 0.6667, 0.4574], ["N", 0.8333, 1.0, 0.4574], ["N", 0.6667, 0.1667, 0.4574], ["N", 0.8333, 0.5, 0.4574], ["N", 0.0, 0.8333, 0.4574], ["N", 1.0, 0.3333, 0.4574], ["Ga", 0.1667, 0.6667, 0.4171], ["Ga", 0.3333, 1.0, 0.4171], ["Ga", 0.1667, 0.1667, 0.4171], ["Ga", 0.3333, 0.5, 0.4171], ["Ga", 0.5, 0.8333, 0.4171], ["Ga", 0.5, 0.3333, 0.4171], ["Ga", 0.6667, 0.6667, 0.4171], ["Ga", 0.8333, 1.0, 0.4171], ["Ga", 0.6667, 0.1667, 0.4171], ["Ga", 0.8333, 0.5, 0.4171], ["Ga", 0.0, 0.8333, 0.4171], ["Ga", 1.0, 0.3333, 0.4171], ["N", 0.0, 0.5, 0.4039], ["N", 0.1667, 0.8333, 0.4039], ["N", 0.0, 0.0, 0.4039], ["N", 0.1667, 0.3333, 0.4039], ["N", 0.3333, 0.6667, 0.4039], ["N", 0.3333, 0.1667, 0.4039], ["N", 0.5, 0.5, 0.4039], ["N", 0.6667, 0.8333, 0.4039], ["N", 0.5, 0.0, 0.4039], ["N", 0.6667, 0.3333, 0.4039], ["N", 0.8333, 0.6667, 0.4039], ["N", 0.8333, 0.1667, 0.4039], ["Ga", 0.0, 0.5, 0.3636], ["Ga", 0.1667, 0.8333, 0.3636], ["Ga", 0.0, 0.0, 0.3636], ["Ga", 0.1667, 0.3333, 0.3636], ["Ga", 0.3333, 0.6667, 0.3636], ["Ga", 0.3333, 0.1667, 0.3636], ["Ga", 0.5, 0.5, 0.3636], ["Ga", 0.6667, 0.8333, 0.3636], ["Ga", 0.5, 0.0, 0.3636], ["Ga", 0.6667, 0.3333, 0.3636], ["Ga", 0.8333, 0.6667, 0.3636], ["Ga", 0.8333, 0.1667, 0.3636], ["N", 0.1667, 0.6667, 0.3505], ["N", 0.3333, 1.0, 0.3505], ["N", 0.1667, 0.1667, 0.3505], ["N", 0.3333, 0.5, 0.3505], ["N", 0.5, 0.8333, 0.3505], ["N", 0.5, 0.3333, 0.3505], ["N", 0.6667, 0.6667, 0.3505], ["N", 0.8333, 1.0, 0.3505], ["N", 0.6667, 0.1667, 0.3505], ["N", 0.8333, 0.5, 0.3505], ["N", 0.0, 0.8333, 0.3505], ["N", 1.0, 0.3333, 0.3505], ["H", 0.3333, 1.0, 0.3295], ["H", 0.1667, 0.1667, 0.3295], ["H", 0.3333, 0.5, 0.3295], ["H", 0.5, 0.8333, 0.3295], ["H", 0.6667, 0.6667, 0.3295], ["H", 0.6667, 0.1667, 0.3295], ["H", 0.8333, 0.5, 0.3295], ["H", 0.0, 0.8333, 0.3295], ["H", 1.0, 0.3333, 0.3295], ["Ga", 0.0007, 0.5002, 0.9995], ["Ga", 0.1667, 0.8343, 0.0024], ["Ga", 0.0055, 0.9996, 0.9971], ["Ga", 0.1711, 0.3359, 0.9979], ["Ga", 0.3375, 0.6702, 0.0044], ["Ga", 0.3349, 0.1674, 0.9993], ["Ga", 0.5022, 0.5005, 0.0035], ["Ga", 0.6677, 0.8319, 0.0], ["Ga", 0.5012, 0.0033, 0.0018], ["Ga", 0.6695, 0.337, 0.9995], ["Ga", 0.8348, 0.6672, 0.001], ["Ga", 0.8292, 0.1598, 0.9963], ["N", 0.1675, 0.667, 0.0141], ["N", 0.3338, 0.0014, 0.0138], ["N", 0.1697, 0.1701, 0.0119], ["N", 0.3343, 0.5006, 0.014], ["N", 0.5029, 0.8378, 0.0144], ["N", 0.499, 0.3319, 0.0138], ["N", 0.6674, 0.6681, 0.0144], ["N", 0.8379, 0.9992, 0.0116], ["N", 0.6706, 0.1701, 0.0129], ["N", 0.8362, 0.5001, 0.0135], ["N", 0.0003, 0.8332, 0.0135], ["N", 0.9989, 0.3293, 0.0102], ["Ga", 0.1658, 0.6666, 0.0541], ["Ga", 0.3338, 0.0009, 0.0539], ["Ga", 0.167, 0.167, 0.0524], ["Ga", 0.3327, 0.4988, 0.0541], ["Ga", 0.5014, 0.8347, 0.0542], ["Ga", 0.4998, 0.3321, 0.0537], ["Ga", 0.6672, 0.6675, 0.054], ["Ga", 0.8349, 0.0006, 0.0522], ["Ga", 0.6687, 0.168, 0.053], ["Ga", 0.8336, 0.4997, 0.0534], ["Ga", 0.9993, 0.8339, 0.0535], ["Ga", 0.9996, 0.3321, 0.052], ["N", 0.0, 0.5, 0.0666], ["N", 0.1667, 0.8333, 0.0666], ["N", 0.0, 0.0, 0.0666], ["N", 0.1667, 0.3333, 0.0666], ["N", 0.3333, 0.6667, 0.0666], ["N", 0.3333, 0.1667, 0.0666], ["N", 0.5, 0.5, 0.0666], ["N", 0.6667, 0.8333, 0.0666], ["N", 0.5, 0.0, 0.0666], ["N", 0.6667, 0.3333, 0.0666], ["N", 0.8333, 0.6667, 0.0666], ["N", 0.8333, 0.1667, 0.0666], ["Ga", 0.0, 0.5, 0.1069], ["Ga", 0.1667, 0.8333, 0.1069], ["Ga", 0.0, 0.0, 0.1069], ["Ga", 0.1667, 0.3333, 0.1069], ["Ga", 0.3333, 0.6667, 0.1069], ["Ga", 0.3333, 0.1667, 0.1069], ["Ga", 0.5, 0.5, 0.1069], ["Ga", 0.6667, 0.8333, 0.1069], ["Ga", 0.5, 0.0, 0.1069], ["Ga", 0.6667, 0.3333, 0.1069], ["Ga", 0.8333, 0.6667, 0.1069], ["Ga", 0.8333, 0.1667, 0.1069], ["N", 0.1667, 0.6667, 0.1201], ["N", 0.3333, 1.0, 0.1201], ["N", 0.1667, 0.1667, 0.1201], ["N", 0.3333, 0.5, 0.1201], ["N", 0.5, 0.8333, 0.1201], ["N", 0.5, 0.3333, 0.1201], ["N", 0.6667, 0.6667, 0.1201], ["N", 0.8333, 1.0, 0.1201], ["N", 0.6667, 0.1667, 0.1201], ["N", 0.8333, 0.5, 0.1201], ["N", 0.0, 0.8333, 0.1201], ["N", 1.0, 0.3333, 0.1201], ["Ga", 0.1667, 0.6667, 0.1603], ["Ga", 0.3333, 1.0, 0.1603], ["Ga", 0.1667, 0.1667, 0.1603], ["Ga", 0.3333, 0.5, 0.1603], ["Ga", 0.5, 0.8333, 0.1603], ["Ga", 0.5, 0.3333, 0.1603], ["Ga", 0.6667, 0.6667, 0.1603], ["Ga", 0.8333, 1.0, 0.1603], ["Ga", 0.6667, 0.1667, 0.1603], ["Ga", 0.8333, 0.5, 0.1603], ["Ga", 0.0, 0.8333, 0.1603], ["Ga", 1.0, 0.3333, 0.1603], ["N", 0.0, 0.5, 0.1735], ["N", 0.1667, 0.8333, 0.1735], ["N", 0.0, 0.0, 0.1735], ["N", 0.1667, 0.3333, 0.1735], ["N", 0.3333, 0.6667, 0.1735], ["N", 0.3333, 0.1667, 0.1735], ["N", 0.5, 0.5, 0.1735], ["N", 0.6667, 0.8333, 0.1735], ["N", 0.5, 0.0, 0.1735], ["N", 0.6667, 0.3333, 0.1735], ["N", 0.8333, 0.6667, 0.1735], ["N", 0.8333, 0.1667, 0.1735], ["Ga", 0.0, 0.5, 0.2138], ["Ga", 0.1667, 0.8333, 0.2138], ["Ga", 0.0, 0.0, 0.2138], ["Ga", 0.1667, 0.3333, 0.2138], ["Ga", 0.3333, 0.6667, 0.2138], ["Ga", 0.3333, 0.1667, 0.2138], ["Ga", 0.5, 0.5, 0.2138], ["Ga", 0.6667, 0.8333, 0.2138], ["Ga", 0.5, 0.0, 0.2138], ["Ga", 0.6667, 0.3333, 0.2138], ["Ga", 0.8333, 0.6667, 0.2138], ["Ga", 0.8333, 0.1667, 0.2138], ["N", 0.1667, 0.6667, 0.227], ["N", 0.3333, 1.0, 0.227], ["N", 0.1667, 0.1667, 0.227], ["N", 0.3333, 0.5, 0.227], ["N", 0.5, 0.8333, 0.227], ["N", 0.5, 0.3333, 0.227], ["N", 0.6667, 0.6667, 0.227], ["N", 0.8333, 1.0, 0.227], ["N", 0.6667, 0.1667, 0.227], ["N", 0.8333, 0.5, 0.227], ["N", 0.0, 0.8333, 0.227], ["N", 1.0, 0.3333, 0.227], ["H", 0.3333, 1.0, 0.248], ["H", 0.1667, 0.1667, 0.248], ["H", 0.3333, 0.5, 0.248], ["H", 0.5, 0.8333, 0.248], ["H", 0.6667, 0.6667, 0.248], ["H", 0.6667, 0.1667, 0.248], ["H", 0.8333, 0.5, 0.248], ["H", 0.0, 0.8333, 0.248], ["H", 1.0, 0.3333, 0.248], ["Ge", 0.1452, 0.2416, 0.7388], ["Ge", 0.4304, 0.5242, 0.7259], ["O", 0.4108, 0.5897, 0.9166], ["Al", 0.6979, 0.4678, 0.8391], ["Ge", 0.2418, 0.7737, 0.7954], ["O", 0.5409, 0.4, 0.8543], ["O", 0.8129, 0.9693, 0.7474], ["O", 0.0481, 0.957, 0.8658], ["O", 0.1302, 0.4577, 0.6542], ["Ge", 0.8196, 0.5621, 0.8976], ["N", 0.6426, 0.3446, 0.9614], ["O", 0.5206, 0.8277, 0.6632], ["O", 0.5156, 0.0218, 0.9629], ["N", 0.8223, 0.2441, 0.7239], ["O", 0.1918, 0.249, 0.665], ["Al", 0.7081, 0.2364, 0.8066], ["Ge", 0.9633, 0.1919, 0.8001], ["O", 0.8302, 0.5634, 0.7455], ["Ge", 0.3596, 0.5217, 0.9495], ["Ge", 0.5326, 0.3634, 0.6311], ["Ge", 0.769, 0.1425, 0.6918], ["O", 0.9017, 0.8273, 0.8273], ["O", 0.8307, 0.7492, 0.7076], ["O", 0.0132, 0.1827, 0.8399], ["O", 0.6742, 0.5452, 0.9147], ["O", 0.8061, 0.656, 0.9641], ["O", 0.8456, 0.7274, 0.6154], ["N", 0.5626, 0.914, 0.9129], ["O", 0.264, 0.9137, 0.82], ["Ge", 0.1797, 0.6763, 0.951], ["Al", 0.1701, 0.6308, 0.6365], ["O", 0.3823, 0.0787, 0.7324], ["O", 0.5695, 0.3397, 0.7659], ["Ge", 0.3528, 0.0993, 0.8125], ["Ge", 0.9895, 0.4043, 0.7247], ["O", 0.0701, 0.6452, 0.8022], ["N", 0.3534, 0.5546, 0.6952], ["Ge", 0.1864, 0.1973, 0.6317], ["Al", 0.3279, 0.8384, 0.8481], ["O", 0.2724, 0.857, 0.7643], ["Ge", 0.5629, 0.0555, 0.8916], ["O", 0.3352, 0.7038, 0.6159], ["O", 0.0515, 0.9975, 0.9617], ["O", 0.807, 0.4006, 0.8983], ["Al", 0.365, 0.3371, 0.8566], ["O", 0.0033, 0.8986, 0.6637], ["O", 0.0049, 0.2289, 0.7598], ["N", 0.7835, 0.136, 0.7922], ["Ge", 0.2251, 0.0793, 0.8792], ["N", 0.6281, 0.5023, 0.656], ["O", 0.104, 0.814, 0.7193], ["Ge", 0.9326, 0.7325, 0.7349], ["N", 0.2165, 0.9745, 0.9093], ["O", 0.0969, 0.3252, 0.7107], ["O", 0.8326, 0.6105, 0.8617], ["O", 0.6257, 0.8228, 0.9632], ["Ge", 0.4064, 0.6333, 0.837], ["O", 0.5824, 0.0636, 0.6954], ["O", 0.2312, 0.7223, 0.6681], ["Al", 0.1941, 0.9621, 0.7504], ["O", 0.5052, 0.6812, 0.7453], ["O", 0.1405, 0.7705, 0.8631], ["N", 0.2344, 0.7095, 0.9156], ["Al", 0.0493, 0.0442, 0.8332], ["Al", 0.678, 0.6041, 0.6889], ["Al", 0.0186, 0.8535, 0.6313], ["O", 0.0285, 0.5341, 0.962], ["O", 0.1334, 0.0802, 0.7343], ["O", 0.2155, 0.3703, 0.9603], ["Al", 0.515, 0.1751, 0.9474], ["O", 0.5636, 0.0046, 0.6159], ["Al", 0.4084, 0.2409, 0.7529], ["N", 0.8164, 0.2393, 0.659], ["O", 0.7932, 0.1184, 0.9586], ["N", 0.2654, 0.1459, 0.8397], ["O", 0.832, 0.0241, 0.6892], ["O", 0.7623, 0.3451, 0.8394], ["O", 0.2972, 0.1122, 0.7788], ["O", 0.0698, 0.0222, 0.6147], ["Al", 0.7268, 0.4767, 0.774], ["O", 0.7182, 0.5578, 0.8072], ["O", 0.9725, 0.7039, 0.9103], ["Ge", 0.6382, 0.9703, 0.948], ["Al", 0.8682, 0.8922, 0.6828], ["Ge", 0.6771, 0.6594, 0.6335], ["Al", 0.0011, 0.4811, 0.7875], ["Al", 0.389, 0.728, 0.6849], ["O", 0.5614, 0.5138, 0.6088], ["N", 0.6352, 0.2932, 0.6154], ["O", 0.5841, 0.692, 0.8345], ["O", 0.7276, 0.8049, 0.7842], ["O", 0.5061, 0.5142, 0.9635], ["N", 0.3534, 0.2327, 0.6183], ["Ge", 0.1491, 0.7948, 0.8997], ["Al", 0.9837, 0.7797, 0.8521], ["O", 0.0658, 0.4956, 0.7545], ["O", 0.1863, 0.8343, 0.963], ["N", 0.0025, 0.8457, 0.7638], ["N", 0.2989, 0.4522, 0.8446], ["O", 0.0315, 0.5421, 0.7021], ["Ge", 0.8353, 0.3175, 0.8704], ["Al", 0.1091, 0.3679, 0.8431], ["O", 0.8166, 0.3961, 0.7881], ["O", 0.1082, 0.2854, 0.6135], ["O", 0.8434, 0.216, 0.6096], ["O", 0.0131, 0.402, 0.867], ["Al", 0.7262, 0.7212, 0.815], ["Al", 0.2033, 0.4021, 0.6803], ["Ge", 0.4755, 0.9895, 0.7248], ["O", 0.39, 0.7319, 0.869], ["O", 0.5734, 0.5092, 0.7151], ["Al", 0.1888, 0.9942, 0.9466], ["O", 0.3263, 0.6587, 0.9648], ["O", 0.7164, 0.752, 0.6656], ["O", 0.3533, 0.8156, 0.7126], ["Al", 0.508, 0.8301, 0.6292], ["O", 0.3465, 0.1353, 0.9608], ["O", 0.6262, 0.7793, 0.6144], ["Al", 0.8018, 0.1282, 0.7537], ["Ge", 0.6938, 0.182, 0.6307], ["Ge", 0.4099, 0.7413, 0.9051], ["O", 0.7302, 0.1384, 0.876], ["Ge", 0.6674, 0.5085, 0.9502], ["Al", 0.6329, 0.8383, 0.7569], ["O", 0.427, 0.9898, 0.8677], ["O", 0.5296, 0.1584, 0.8124], ["O", 0.5942, 0.9791, 0.7488], ["O", 0.2808, 0.25, 0.8883], ["O", 0.053, 0.3798, 0.8083], ["Al", 0.9854, 0.3368, 0.6335], ["Ge", 0.913, 0.9332, 0.7729], ["N", 0.356, 0.7457, 0.8186], ["N", 0.33, 0.3546, 0.7435], ["Al", 0.1641, 0.7171, 0.7021], ["N", 0.0187, 0.0646, 0.7968], ["O", 0.5382, 0.1657, 0.9128], ["O", 0.0261, 0.5005, 0.615], ["O", 0.1261, 0.7883, 0.6181]]}, "structure_after_r2scan": {"lattice_angstrom": [[9.567, 5.524, 0.0], [-9.567, 5.524, 0.0], [0.0, 0.0, 48.591]], "sites_fractional": [["Ga", 0.9998, 0.5003, 0.5776], ["Ga", 0.1642, 0.8284, 0.5807], ["Ga", 0.0089, 0.0051, 0.5773], ["Ga", 0.1607, 0.3299, 0.5767], ["Ga", 0.3306, 0.6678, 0.5778], ["Ga", 0.3389, 0.1748, 0.5803], ["Ga", 0.5028, 0.5002, 0.5733], ["Ga", 0.6654, 0.8279, 0.5771], ["Ga", 0.5059, 0.003, 0.5779], ["Ga", 0.6635, 0.3288, 0.5778], ["Ga", 0.8338, 0.6708, 0.5775], ["Ga", 0.8354, 0.1701, 0.5736], ["N", 0.1662, 0.6676, 0.5643], ["N", 0.3337, 0.0004, 0.5678], ["N", 0.1718, 0.1698, 0.5638], ["N", 0.3312, 0.5001, 0.5654], ["N", 0.5002, 0.8331, 0.5646], ["N", 0.5007, 0.3314, 0.5627], ["N", 0.6706, 0.6695, 0.5623], ["N", 0.8355, 0.9982, 0.5657], ["N", 0.6656, 0.1655, 0.5625], ["N", 0.8319, 0.5011, 0.5658], ["N", 0.003, 0.8352, 0.5647], ["N", 0.0022, 0.3376, 0.5623], ["Ga", 0.1665, 0.6673, 0.5244], ["Ga", 0.3329, 0.0001, 0.5257], ["Ga", 0.1682, 0.1673, 0.524], ["Ga", 0.3321, 0.5001, 0.5242], ["Ga", 0.4999, 0.8336, 0.5242], ["Ga", 0.4997, 0.3316, 0.5235], ["Ga", 0.6683, 0.6677, 0.523], ["Ga", 0.8339, 0.9991, 0.5243], ["Ga", 0.6656, 0.1666, 0.5233], ["Ga", 0.8329, 0.5, 0.5248], ["Ga", 0.001, 0.8335, 0.5245], ["Ga", 0.0011, 0.335, 0.5231], ["N", 0.0, 0.5, 0.5108], ["N", 0.1667, 0.8333, 0.5108], ["N", 0.0, 0.0, 0.5108], ["N", 0.1667, 0.3333, 0.5108], ["N", 0.3333, 0.6667, 0.5108], ["N", 0.3333, 0.1667, 0.5108], ["N", 0.5, 0.5, 0.5108], ["N", 0.6667, 0.8333, 0.5108], ["N", 0.5, 0.0, 0.5108], ["N", 0.6667, 0.3333, 0.5108], ["N", 0.8333, 0.6667, 0.5108], ["N", 0.8333, 0.1667, 0.5108], ["Ga", 0.0, 0.5, 0.4705], ["Ga", 0.1667, 0.8333, 0.4705], ["Ga", 0.0, 0.0, 0.4705], ["Ga", 0.1667, 0.3333, 0.4705], ["Ga", 0.3333, 0.6667, 0.4705], ["Ga", 0.3333, 0.1667, 0.4705], ["Ga", 0.5, 0.5, 0.4705], ["Ga", 0.6667, 0.8333, 0.4705], ["Ga", 0.5, 0.0, 0.4705], ["Ga", 0.6667, 0.3333, 0.4705], ["Ga", 0.8333, 0.6667, 0.4705], ["Ga", 0.8333, 0.1667, 0.4705], ["N", 0.1667, 0.6667, 0.4574], ["N", 0.3333, 1.0, 0.4574], ["N", 0.1667, 0.1667, 0.4574], ["N", 0.3333, 0.5, 0.4574], ["N", 0.5, 0.8333, 0.4574], ["N", 0.5, 0.3333, 0.4574], ["N", 0.6667, 0.6667, 0.4574], ["N", 0.8333, 1.0, 0.4574], ["N", 0.6667, 0.1667, 0.4574], ["N", 0.8333, 0.5, 0.4574], ["N", 0.0, 0.8333, 0.4574], ["N", 1.0, 0.3333, 0.4574], ["Ga", 0.1667, 0.6667, 0.4171], ["Ga", 0.3333, 1.0, 0.4171], ["Ga", 0.1667, 0.1667, 0.4171], ["Ga", 0.3333, 0.5, 0.4171], ["Ga", 0.5, 0.8333, 0.4171], ["Ga", 0.5, 0.3333, 0.4171], ["Ga", 0.6667, 0.6667, 0.4171], ["Ga", 0.8333, 1.0, 0.4171], ["Ga", 0.6667, 0.1667, 0.4171], ["Ga", 0.8333, 0.5, 0.4171], ["Ga", 0.0, 0.8333, 0.4171], ["Ga", 1.0, 0.3333, 0.4171], ["N", 0.0, 0.5, 0.4039], ["N", 0.1667, 0.8333, 0.4039], ["N", 0.0, 0.0, 0.4039], ["N", 0.1667, 0.3333, 0.4039], ["N", 0.3333, 0.6667, 0.4039], ["N", 0.3333, 0.1667, 0.4039], ["N", 0.5, 0.5, 0.4039], ["N", 0.6667, 0.8333, 0.4039], ["N", 0.5, 0.0, 0.4039], ["N", 0.6667, 0.3333, 0.4039], ["N", 0.8333, 0.6667, 0.4039], ["N", 0.8333, 0.1667, 0.4039], ["Ga", 0.0, 0.5, 0.3636], ["Ga", 0.1667, 0.8333, 0.3636], ["Ga", 0.0, 0.0, 0.3636], ["Ga", 0.1667, 0.3333, 0.3636], ["Ga", 0.3333, 0.6667, 0.3636], ["Ga", 0.3333, 0.1667, 0.3636], ["Ga", 0.5, 0.5, 0.3636], ["Ga", 0.6667, 0.8333, 0.3636], ["Ga", 0.5, 0.0, 0.3636], ["Ga", 0.6667, 0.3333, 0.3636], ["Ga", 0.8333, 0.6667, 0.3636], ["Ga", 0.8333, 0.1667, 0.3636], ["N", 0.1667, 0.6667, 0.3505], ["N", 0.3333, 1.0, 0.3505], ["N", 0.1667, 0.1667, 0.3505], ["N", 0.3333, 0.5, 0.3505], ["N", 0.5, 0.8333, 0.3505], ["N", 0.5, 0.3333, 0.3505], ["N", 0.6667, 0.6667, 0.3505], ["N", 0.8333, 1.0, 0.3505], ["N", 0.6667, 0.1667, 0.3505], ["N", 0.8333, 0.5, 0.3505], ["N", 0.0, 0.8333, 0.3505], ["N", 1.0, 0.3333, 0.3505], ["H", 0.3333, 1.0, 0.3295], ["H", 0.1667, 0.1667, 0.3295], ["H", 0.3333, 0.5, 0.3295], ["H", 0.5, 0.8333, 0.3295], ["H", 0.6667, 0.6667, 0.3295], ["H", 0.6667, 0.1667, 0.3295], ["H", 0.8333, 0.5, 0.3295], ["H", 0.0, 0.8333, 0.3295], ["H", 1.0, 0.3333, 0.3295], ["Ga", 0.998, 0.4987, 0.9997], ["Ga", 0.1645, 0.833, 0.0021], ["Ga", 0.0027, 0.9978, 0.9973], ["Ga", 0.1681, 0.3342, 0.9981], ["Ga", 0.335, 0.6692, 0.004], ["Ga", 0.3318, 0.1656, 0.9989], ["Ga", 0.4996, 0.4993, 0.0031], ["Ga", 0.665, 0.8305, 0.9998], ["Ga", 0.4986, 0.0017, 0.0016], ["Ga", 0.6662, 0.3345, 0.9991], ["Ga", 0.8317, 0.6652, 0.0008], ["Ga", 0.8256, 0.157, 0.9959], ["N", 0.1655, 0.666, 0.0141], ["N", 0.3315, 0.0002, 0.0138], ["N", 0.1676, 0.1688, 0.0121], ["N", 0.3323, 0.5001, 0.014], ["N", 0.5005, 0.8365, 0.0143], ["N", 0.4961, 0.3306, 0.0137], ["N", 0.6649, 0.6668, 0.0143], ["N", 0.8353, 0.9976, 0.0116], ["N", 0.6683, 0.1684, 0.0128], ["N", 0.8331, 0.4981, 0.0134], ["N", 0.9978, 0.8308, 0.0135], ["N", 0.9958, 0.3273, 0.0103], ["Ga", 0.1657, 0.6665, 0.054], ["Ga", 0.3334, 0.0007, 0.0537], ["Ga", 0.1669, 0.1669, 0.0524], ["Ga", 0.3326, 0.4989, 0.054], ["Ga", 0.5011, 0.8346, 0.0541], ["Ga", 0.4993, 0.332, 0.0535], ["Ga", 0.667, 0.6676, 0.0539], ["Ga", 0.8345, 0.0004, 0.0521], ["Ga", 0.6683, 0.1679, 0.0529], ["Ga", 0.8331, 0.4996, 0.0532], ["Ga", 0.9992, 0.8335, 0.0534], ["Ga", 0.9988, 0.3315, 0.0519], ["N", 0.0, 0.5, 0.0666], ["N", 0.1667, 0.8333, 0.0666], ["N", 0.0, 0.0, 0.0666], ["N", 0.1667, 0.3333, 0.0666], ["N", 0.3333, 0.6667, 0.0666], ["N", 0.3333, 0.1667, 0.0666], ["N", 0.5, 0.5, 0.0666], ["N", 0.6667, 0.8333, 0.0666], ["N", 0.5, 0.0, 0.0666], ["N", 0.6667, 0.3333, 0.0666], ["N", 0.8333, 0.6667, 0.0666], ["N", 0.8333, 0.1667, 0.0666], ["Ga", 0.0, 0.5, 0.1069], ["Ga", 0.1667, 0.8333, 0.1069], ["Ga", 0.0, 0.0, 0.1069], ["Ga", 0.1667, 0.3333, 0.1069], ["Ga", 0.3333, 0.6667, 0.1069], ["Ga", 0.3333, 0.1667, 0.1069], ["Ga", 0.5, 0.5, 0.1069], ["Ga", 0.6667, 0.8333, 0.1069], ["Ga", 0.5, 0.0, 0.1069], ["Ga", 0.6667, 0.3333, 0.1069], ["Ga", 0.8333, 0.6667, 0.1069], ["Ga", 0.8333, 0.1667, 0.1069], ["N", 0.1667, 0.6667, 0.1201], ["N", 0.3333, 1.0, 0.1201], ["N", 0.1667, 0.1667, 0.1201], ["N", 0.3333, 0.5, 0.1201], ["N", 0.5, 0.8333, 0.1201], ["N", 0.5, 0.3333, 0.1201], ["N", 0.6667, 0.6667, 0.1201], ["N", 0.8333, 1.0, 0.1201], ["N", 0.6667, 0.1667, 0.1201], ["N", 0.8333, 0.5, 0.1201], ["N", 0.0, 0.8333, 0.1201], ["N", 1.0, 0.3333, 0.1201], ["Ga", 0.1667, 0.6667, 0.1603], ["Ga", 0.3333, 1.0, 0.1603], ["Ga", 0.1667, 0.1667, 0.1603], ["Ga", 0.3333, 0.5, 0.1603], ["Ga", 0.5, 0.8333, 0.1603], ["Ga", 0.5, 0.3333, 0.1603], ["Ga", 0.6667, 0.6667, 0.1603], ["Ga", 0.8333, 1.0, 0.1603], ["Ga", 0.6667, 0.1667, 0.1603], ["Ga", 0.8333, 0.5, 0.1603], ["Ga", 0.0, 0.8333, 0.1603], ["Ga", 1.0, 0.3333, 0.1603], ["N", 0.0, 0.5, 0.1735], ["N", 0.1667, 0.8333, 0.1735], ["N", 0.0, 0.0, 0.1735], ["N", 0.1667, 0.3333, 0.1735], ["N", 0.3333, 0.6667, 0.1735], ["N", 0.3333, 0.1667, 0.1735], ["N", 0.5, 0.5, 0.1735], ["N", 0.6667, 0.8333, 0.1735], ["N", 0.5, 0.0, 0.1735], ["N", 0.6667, 0.3333, 0.1735], ["N", 0.8333, 0.6667, 0.1735], ["N", 0.8333, 0.1667, 0.1735], ["Ga", 0.0, 0.5, 0.2138], ["Ga", 0.1667, 0.8333, 0.2138], ["Ga", 0.0, 0.0, 0.2138], ["Ga", 0.1667, 0.3333, 0.2138], ["Ga", 0.3333, 0.6667, 0.2138], ["Ga", 0.3333, 0.1667, 0.2138], ["Ga", 0.5, 0.5, 0.2138], ["Ga", 0.6667, 0.8333, 0.2138], ["Ga", 0.5, 0.0, 0.2138], ["Ga", 0.6667, 0.3333, 0.2138], ["Ga", 0.8333, 0.6667, 0.2138], ["Ga", 0.8333, 0.1667, 0.2138], ["N", 0.1667, 0.6667, 0.227], ["N", 0.3333, 1.0, 0.227], ["N", 0.1667, 0.1667, 0.227], ["N", 0.3333, 0.5, 0.227], ["N", 0.5, 0.8333, 0.227], ["N", 0.5, 0.3333, 0.227], ["N", 0.6667, 0.6667, 0.227], ["N", 0.8333, 1.0, 0.227], ["N", 0.6667, 0.1667, 0.227], ["N", 0.8333, 0.5, 0.227], ["N", 0.0, 0.8333, 0.227], ["N", 1.0, 0.3333, 0.227], ["H", 0.3333, 1.0, 0.248], ["H", 0.1667, 0.1667, 0.248], ["H", 0.3333, 0.5, 0.248], ["H", 0.5, 0.8333, 0.248], ["H", 0.6667, 0.6667, 0.248], ["H", 0.6667, 0.1667, 0.248], ["H", 0.8333, 0.5, 0.248], ["H", 0.0, 0.8333, 0.248], ["H", 1.0, 0.3333, 0.248], ["Ge", 0.1294, 0.2271, 0.7384], ["Ge", 0.4159, 0.5119, 0.726], ["O", 0.3995, 0.5809, 0.9161], ["Al", 0.681, 0.4547, 0.8384], ["Ge", 0.2246, 0.7603, 0.795], ["O", 0.5259, 0.3896, 0.8542], ["O", 0.7973, 0.9561, 0.7469], ["O", 0.0332, 0.9425, 0.8651], ["O", 0.1215, 0.449, 0.6543], ["Ge", 0.8068, 0.551, 0.8967], ["N", 0.635, 0.3384, 0.9611], ["O", 0.5093, 0.8192, 0.6636], ["O", 0.5104, 0.0179, 0.9629], ["N", 0.8072, 0.2335, 0.724], ["O", 0.1808, 0.2391, 0.6653], ["Al", 0.6902, 0.2225, 0.8059], ["Ge", 0.9467, 0.1797, 0.7998], ["O", 0.8155, 0.5499, 0.745], ["Ge", 0.3528, 0.5167, 0.9491], ["Ge", 0.5258, 0.3583, 0.6315], ["Ge", 0.7562, 0.1326, 0.6921], ["O", 0.8846, 0.8144, 0.8267], ["O", 0.8186, 0.7393, 0.7075], ["O", 0.9972, 0.17, 0.8399], ["O", 0.6642, 0.5387, 0.9145], ["O", 0.7996, 0.6492, 0.9641], ["O", 0.8402, 0.7224, 0.6157], ["N", 0.5498, 0.9049, 0.9128], ["O", 0.2479, 0.901, 0.8196], ["Ge", 0.1723, 0.6715, 0.9504], ["Al", 0.1641, 0.6205, 0.637], ["O", 0.3681, 0.0667, 0.7322], ["O", 0.5527, 0.328, 0.7657], ["Ge", 0.3351, 0.0865, 0.8121], ["Ge", 0.9761, 0.392, 0.7251], ["O", 0.0523, 0.6333, 0.8025], ["N", 0.3424, 0.5443, 0.6949], ["Ge", 0.1788, 0.1914, 0.6319], ["Al", 0.3127, 0.8259, 0.8474], ["O", 0.2554, 0.8444, 0.764], ["Ge", 0.5482, 0.044, 0.891], ["O", 0.3292, 0.6967, 0.6161], ["O", 0.0464, 0.9917, 0.9621], ["O", 0.7892, 0.3875, 0.8975], ["Al", 0.3496, 0.3258, 0.856], ["O", 0.9937, 0.8921, 0.664], ["O", 0.9903, 0.2159, 0.7594], ["N", 0.7669, 0.1234, 0.7918], ["Ge", 0.2092, 0.0688, 0.8783], ["N", 0.6221, 0.4958, 0.6564], ["O", 0.0892, 0.8002, 0.7191], ["Ge", 0.9187, 0.7196, 0.7348], ["N", 0.2004, 0.9641, 0.9088], ["O", 0.0823, 0.3134, 0.7106], ["O", 0.8187, 0.5992, 0.861], ["O", 0.6189, 0.818, 0.9633], ["Ge", 0.3909, 0.6204, 0.8362], ["O", 0.5689, 0.0543, 0.695], ["O", 0.2197, 0.7121, 0.6683], ["Al", 0.1777, 0.9493, 0.7501], ["O", 0.488, 0.6696, 0.7452], ["O", 0.125, 0.7567, 0.8626], ["N", 0.2238, 0.702, 0.9151], ["Al", 0.03, 0.0297, 0.8327], ["Al", 0.6653, 0.5963, 0.6894], ["Al", 0.0125, 0.8486, 0.6318], ["O", 0.0226, 0.5303, 0.9623], ["O", 0.1182, 0.0666, 0.7333], ["O", 0.2106, 0.3655, 0.9606], ["Al", 0.5068, 0.1685, 0.9469], ["O", 0.5578, 0.998, 0.616], ["Al", 0.3922, 0.2278, 0.7526], ["N", 0.8078, 0.23, 0.6592], ["O", 0.786, 0.1114, 0.9585], ["N", 0.25, 0.1339, 0.8394], ["O", 0.82, 0.0148, 0.6893], ["O", 0.7446, 0.3314, 0.839], ["O", 0.2795, 0.0991, 0.7784], ["O", 0.0632, 0.017, 0.615], ["Al", 0.711, 0.4641, 0.7733], ["O", 0.7012, 0.5446, 0.8066], ["O", 0.9602, 0.6873, 0.9105], ["Ge", 0.6302, 0.9639, 0.9473], ["Al", 0.8584, 0.884, 0.6833], ["Ge", 0.6713, 0.6535, 0.6339], ["Al", 0.9846, 0.4694, 0.7876], ["Al", 0.3778, 0.7175, 0.685], ["O", 0.5577, 0.5085, 0.6089], ["N", 0.6244, 0.2841, 0.6156], ["O", 0.5688, 0.6801, 0.8345], ["O", 0.7105, 0.7915, 0.7838], ["O", 0.5008, 0.5116, 0.9633], ["N", 0.3464, 0.2304, 0.6184], ["Ge", 0.1353, 0.7849, 0.899], ["Al", 0.9701, 0.7673, 0.8508], ["O", 0.0523, 0.4842, 0.7549], ["O", 0.1822, 0.8303, 0.9629], ["N", 0.9862, 0.8317, 0.7637], ["N", 0.283, 0.4404, 0.8442], ["O", 0.0206, 0.5293, 0.7022], ["Ge", 0.82, 0.3054, 0.8697], ["Al", 0.0934, 0.355, 0.8428], ["O", 0.8001, 0.3838, 0.7879], ["O", 0.1012, 0.2795, 0.6135], ["O", 0.8367, 0.2137, 0.6095], ["O", 0.9977, 0.3903, 0.8666], ["Al", 0.7093, 0.708, 0.8144], ["Al", 0.1913, 0.3922, 0.6808], ["Ge", 0.4618, 0.9792, 0.7244], ["O", 0.3761, 0.7203, 0.8684], ["O", 0.5613, 0.5008, 0.7155], ["Al", 0.1815, 0.9886, 0.946], ["O", 0.3195, 0.6539, 0.9646], ["O", 0.7061, 0.7449, 0.6658], ["O", 0.3407, 0.8045, 0.7126], ["Al", 0.5016, 0.8236, 0.6297], ["O", 0.3395, 0.13, 0.9606], ["O", 0.6208, 0.7746, 0.6146], ["Al", 0.7868, 0.1153, 0.7534], ["Ge", 0.687, 0.1759, 0.6309], ["Ge", 0.3981, 0.7322, 0.9043], ["O", 0.716, 0.1263, 0.8757], ["Ge", 0.6607, 0.5028, 0.9498], ["Al", 0.6174, 0.8267, 0.7566], ["O", 0.4097, 0.9753, 0.8678], ["O", 0.5121, 0.1457, 0.8119], ["O", 0.5793, 0.9675, 0.7484], ["O", 0.2652, 0.2394, 0.8879], ["O", 0.0359, 0.3676, 0.8082], ["Al", 0.9769, 0.3298, 0.6338], ["Ge", 0.8964, 0.9193, 0.7726], ["N", 0.3396, 0.7322, 0.818], ["N", 0.314, 0.3411, 0.7432], ["Al", 0.1517, 0.7045, 0.7025], ["N", 0.0004, 0.0513, 0.7966], ["O", 0.5243, 0.1542, 0.9124], ["O", 0.0205, 0.4954, 0.6151], ["O", 0.121, 0.7863, 0.618]]}, "definitions": "The barrier for holes is the channel's valence edge less the insulator's, and that for electrons is the insulator's conduction edge less the channel's. By our own rule, the glass's valence edge passes over one filled level for every 20 anions, which in oxides usually puts it 0.2 to 0.7 eV under the highest, and with nitrogen can put it further. Its conduction edge passes over up to as many empty levels that are spread over fewer than ten atoms.", "run_times": ["r²SCAN and HSE06 on the channel's crystal (4 atoms): 11 s on 16 vCPUs (Intel Xeon).", "melt, quench and vibrations of the glass with PET-MAD, 6 runs (119 atoms): 2,036 to 2,453 s each on 4 vCPUs (AMD EPYC).", "r²SCAN relaxation of the glass in the DFT code, 6 runs (119 atoms): 156 to 549 s each on 16 vCPUs (AMD EPYC, Intel Xeon).", "levels of the glass in the DFT code, once with HSE06 and twice with dielectric-dependent PBE0, 6 runs (119 atoms): 254 to 769 s each on 16 vCPUs (AMD EPYC, Intel Xeon).", "melt and quench of the insulator on the channel with PET-MAD, 10 runs (306 atoms): 815 to 2,734 s each on 16 vCPUs (AMD EPYC, Intel Xeon).", "r²SCAN relaxation of the stack in the DFT code, 10 runs (396 atoms): 399 to 2,126 s each on 16 vCPUs (AMD EPYC, Intel Xeon)."]}